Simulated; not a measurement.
{"formula": "K2AgBi", "space_group": "Cmcm", "property": "orbital make-up of the electronic states", "method": {"name": "r²SCAN+rVV10, with Löwdin's projections of the states", "program": "our DFT code", "known_error": "In our tests on 61 crystals, our DFT code and VASP agreed within 0.05 eV on a centre and 1 point on a share nine times in ten, but another choice of orbitals often changes a share by 10 to 60% of itself, and typically moves a centre by 0.1 eV, or by 0.3 for an early metal's d and 0.7 for a metal's p."}, "notes": ["Our DFT code projects the states on free atoms' orbitals, made orthogonal by Löwdin's method, and our own script averages over energy, so counts and shares are approximate.", "A shell's centre is the mean energy of the middle 80% of its filled states, over all its element's atoms, and its marks are the means around their 10% and 90% points. Its count includes its share of the bonds, so a formally empty shell has one too.", "Energies are from the valence-band top, and states are counted down to −12 eV, or −17 for K 3p, Bi 6s and Bi 6p. A shell may have gaps between its marks, so its centre is a mean and needn't be a level. Weight in a distant band can pull a mark far out, and the centre too.", "The shares of the highest filled and the lowest empty state are means over any states that are degenerate with them. Those within 0.3 eV can differ, since a flatter band nearby can outweigh that state.", "These states are calculated without spin–orbit coupling, which would split Bi 6p.", "The remaining notes are on the crystal's structure and ground state.", "The gap in r²SCAN+rVV10 is typically 20 to 30% too narrow, by our tests.", "With spin–orbit coupling a gap in r²SCAN+rVV10 is usually too narrow, so it needn't be nearer the real one than the gap without."], "caution": "Some of these results are doubtful; see the notes after them.", "values": {"filled_shells": {"K 3p": {"electrons_per_atom": 6.0, "centre_eV": -14.65, "lower_mark_eV": -14.8, "upper_mark_eV": -14.5}, "Ag 4d": {"electrons_per_atom": 9.9, "centre_eV": -3.88, "lower_mark_eV": -4.3, "upper_mark_eV": -3.4}, "Bi 6s": {"electrons_per_atom": 1.8, "centre_eV": -9.78, "lower_mark_eV": -10.0, "upper_mark_eV": -7.9}, "Bi 6p": {"electrons_per_atom": 4.5, "centre_eV": -0.88, "lower_mark_eV": -3.1, "upper_mark_eV": -0.2}}, "shares_within_0.3_eV_of_the_valence_band_top_percent": {"Bi 6p": 86, "Ag 4d": 5, "the rest": 9}, "shares_within_0.3_eV_of_the_conduction_band_bottom_percent": {"Bi 6p": 13, "Bi 6s": 12, "Ag 4d": 3, "the rest": 71}, "shares_of_the_highest_filled_state_percent": {"Bi 6p": 87, "Ag 4d": 5, "the rest": 7}, "shares_of_the_lowest_empty_state_percent": {"Bi 6s": 23, "Bi 6p": 14, "Ag 4d": 7, "the rest": 56}}, "structure": {"cell": {"a": 10.543, "b": 8.387, "c": 6.286}, "sites": [["K", "8g", 0.1732, 0.3486, 0.25], ["Ag", "4a", 0, 0, 0], ["Bi", "4c", 0, 0.7271, 0.25]], "relaxed_in": "r²SCAN+rVV10", "starting_structure": "a measured one from the Crystallography Open Database"}, "ground_state": {"method": "r²SCAN+rVV10", "program": "our DFT code", "energy_above_hull_meV_per_atom": 0, "magnetic_order": "none"}, "notes_on_the_results": {"notes": ["The highest energy at which K 3p holds most of the states is −14.47 eV, and the next band begins 4.35 eV above that.", "The rest of the states lies in shells that aren't named, such as most elements' outer s, or in no orbital, as between the atoms. At the conduction-band bottom it is so large that the named shells are a poor description. Most metals' empty p shells aren't projected on, so their neighbours' counts and shares take in part of that weight.", "The remaining notes are on the crystal's structure and ground state.", "The crystal's relaxation began in space group C222_1 with 8 atoms in the primitive cell, and ended within 0.03 Å of the higher symmetry of space group Cmcm."]}, "run_times": {"this_property": ["Our DFT code, r²SCAN+rVV10 single point with density of states (8 atoms, 4×4×4 k-mesh, 9×9×9 k-mesh for the density of states): 36 s on 16 vCPUs (Intel Xeon)."]}}